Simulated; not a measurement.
{"formula": "ScPt5Al", "space_group": "P4/mmm", "property": "relaxed structure and formation energy", "method": {"name": "r²SCAN", "program": "our DFT code", "known_error": "On alloys and other crystals with few anions or none in our tests, it missed measured formation enthalpies by 0.05 eV per atom and volumes by 1.5% on average. Its competing phases and elements may have used any of our builds. Put on one zero, their energies agreed within 0.13 meV per atom in nine of ten, but about one magnetic run in fifty ended in another state."}, "notes": ["A learned potential took the relaxation's first steps, and DFT finished it. No distortion of lower symmetry was looked for, except any that an order of spins or orbitals brings, so the crystal may be unstable against one.", "The values with spin–orbit coupling rest on a further run, with no atom moved. All the others leave it out. In our tests on six compounds, our DFT code and VASP differed by 0.01 eV per atom on average in the coupling's effect on the formation energy.", "The hull is built from a list of measured and predicted phases of these elements, in the same method. Most of those were relaxed by a learned potential and then loosely by DFT, which in a few left the potential's cell as it was.", "In our tests the cohesive energies of 22 transition metals missed by 0.4 eV per atom on average, and a compound carries its elements' errors in proportion.", "The states at the Fermi level are averaged over about 0.1 eV.", "A label such as Pt1 counts that element's sites, in the structure's order.", "The formation energy is relative to hcp Sc (ferromagnetic in r²SCAN, unlike the real metal; the moments lower that metal by about 40 meV per Sc atom), fcc Pt and fcc Al.", "Our list of phases has no other structure of this formula, so none was compared."], "values": {"formation_energy_eV_per_atom": -0.955, "energy_above_hull_meV_per_atom": 72, "cohesive_energy_eV_per_atom": 6.1, "band_gap_eV": 0.0, "states_at_fermi_level_per_eV_per_atom": 0.58, "unenhanced_sommerfeld_coefficient_mJ_per_K2_per_mol_of_atoms": 1.38, "density_g_per_cm3": 15.51, "volume_Å3_per_atom": 16.02, "magnetic_order": "none", "formation_energy_with_spin_orbit_eV_per_atom": -0.914, "band_gap_with_spin_orbit_eV": 0.0, "states_at_fermi_level_with_spin_orbit_per_eV_per_atom": 0.57, "dimensions_of_bonding": 3, "is_polar": false, "nearest_neighbours_Å": {"Pt–Al": 2.51, "Sc–Pt": 2.8}, "neighbours": {"Sc": "12 Pt (4 at 2.80 and 8 at 2.84 Å) [cuboctahedron]", "Pt1": "4 Sc at 2.80 Å and 8 Pt at 2.84 Å [cuboctahedron]", "Pt2": "2 Al at 2.51 Å (104° apart), 7 Pt (4 at 2.80, 2 at 2.84 and 1 at 3.08 Å) and 2 Sc at 2.84 Å", "Al": "8 Pt at 2.51 Å [cube]"}, "shortest_distances_of_other_pairs_Å": {"Sc–Sc": 3.96, "Al–Al": 3.96}, "lowest_mixture_of_other_formulas": [{"formula": "ScPt3", "space_group": "Pm-3m", "share_of_atoms": 0.571, "formation_energy_eV_per_atom": -1.119, "structure_is_from": "the Materials Project"}, {"formula": "Pt2Al", "space_group": "Pmma", "share_of_atoms": 0.429, "formation_energy_eV_per_atom": -0.906, "structure_is_from": "the Materials Project"}], "energy_above_that_mixture_meV_per_atom": 72}, "structure": {"cell": {"a": 3.962, "c": 7.144}, "sites": [["Sc", "1a", 0, 0, 0], ["Pt", "1c", 0.5, 0.5, 0], ["Pt", "4i", 0, 0.5, 0.2845], ["Al", "1d", 0.5, 0.5, 0.5]], "relaxed_in": "r²SCAN", "before_relaxation": {"source": "a calculated one from the Alexandria database", "space_group": "P4/mmm", "cell": {"a": 3.999, "c": 7.175}, "sites": [["Sc", "1a", 0, 0, 0], ["Pt", "1c", 0.5, 0.5, 0], ["Pt", "4i", 0, 0.5, 0.2841], ["Al", "1d", 0.5, 0.5, 0.5]]}}, "notes_on_the_results": {"notes": ["No lower state came from starting with parallel spins."]}, "run_times": {"relaxation_and_ground_state": ["The learned potential PET-MAD, first guess at the structure, which DFT may not use (7 atoms): 13 s on 4 vCPUs (AMD EPYC).", "Our DFT code, r²SCAN single point, 5 runs (7 atoms): from 7 s (294 k-points, light settings) to 15 s (294 k-points, spin-polarised, light settings) on 4 vCPUs (Intel Xeon), summing to 55 s.", "Our DFT code, r²SCAN relaxation (7 atoms, 384 k-points, 5 steps): 14 s on 4 vCPUs (Intel Xeon).", "Our DFT code, r²SCAN single point with band energies (7 atoms, 384 k-points, bands at 175 k-points): 21 s on 4 vCPUs (Intel Xeon).", "Our DFT code, r²SCAN single point with density of states (7 atoms, 216 k-points, 1,728-point k-mesh for the density of states): 31 s on 4 vCPUs (Intel Xeon).", "Our DFT code, r²SCAN+SOC single point with density of states (7 atoms, 216 k-points, 1,728-point k-mesh for the density of states): 27 s on 16 vCPUs (Intel Xeon).", "Together these used 16 vCPU-minutes."]}}